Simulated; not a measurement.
{"formula": "BiCl2F", "space_group": "Immm", "property": "orbital make-up of the electronic states", "method": {"name": "r²SCAN+rVV10, with Löwdin's projections of the states", "program": "our DFT code", "known_error": "In our tests on 61 crystals, our DFT code and VASP agreed within 0.05 eV on a centre and 1 point on a share nine times in ten, but another choice of orbitals often changes a share by 10 to 60% of itself, and typically moves a centre by 0.1 eV, or by 0.3 for an early metal's d and 0.7 for a metal's p."}, "notes": ["Our DFT code projects the states on free atoms' orbitals, made orthogonal by Löwdin's method, and our own script averages over energy, so counts and shares are approximate.", "A shell's centre is the mean energy of the middle 80% of its filled states, over all its element's atoms, and its marks are the means around their 10% and 90% points. Its count includes its share of the bonds, so a formally empty shell has one too.", "What a shell has below the lowest energy that is counted, as in the 2s bands of N, O and F, is left out, so its count can be short.", "Energies are from the valence-band top, and states are counted down to −12 eV, or −17 for Bi 6s. A shell may have gaps between its marks, so its centre is a mean and needn't be a level. Weight in a distant band can pull a mark far out, and the centre too.", "The shares of the highest filled and the lowest empty state are means over any states that are degenerate with them. Those within 0.3 eV can differ, since a flatter band nearby can outweigh that state.", "The rest of the states lies in shells that aren't named, such as most elements' outer s, or in no orbital, as between the atoms.", "These states are calculated without spin–orbit coupling, which would split Bi 6p.", "The remaining notes are on the crystal's structure and ground state.", "Without spin–orbit coupling, the gap in r²SCAN+rVV10 of a compound of Pb, Bi or Po can be far wider than the real one, as it is in PbTe and Bi₂Te₃.", "With spin–orbit coupling a gap in r²SCAN+rVV10 is usually too narrow, so it needn't be nearer the real one than the gap without."], "caution": "The crystal's structure or ground state is in some doubt; see the notes after the results.", "values": {"filled_shells": {"Bi 6s": {"electrons_per_atom": 1.9, "centre_eV": -8.63, "lower_mark_eV": -11.8, "upper_mark_eV": -1.0}, "Bi 6p": {"electrons_per_atom": 1.3, "centre_eV": -3.65, "lower_mark_eV": -5.2, "upper_mark_eV": -2.1}, "Cl 3p": {"electrons_per_atom": 5.4, "centre_eV": -1.87, "lower_mark_eV": -3.7, "upper_mark_eV": -0.7}, "F 2p": {"electrons_per_atom": 5.6, "centre_eV": -3.64, "lower_mark_eV": -5.7, "upper_mark_eV": -2.6}}, "shares_within_0.3_eV_of_the_valence_band_top_percent": {"Cl 3p": 70, "Bi 6s": 17, "F 2p": 11, "Bi 6p": 1, "the rest": 1}, "shares_within_0.3_eV_of_the_conduction_band_bottom_percent": {"Bi 6p": 75, "Cl 3p": 11, "F 2p": 2, "the rest": 12}, "shares_of_the_highest_filled_state_percent": {"Cl 3p": 69, "Bi 6s": 18, "F 2p": 13, "the rest": 1}, "shares_of_the_lowest_empty_state_percent": {"Bi 6p": 78, "Cl 3p": 11, "the rest": 10}}, "structure": {"cell": {"a": 4.105, "b": 4.506, "c": 10.927}, "sites": [["Bi", "2a", 0, 0, 0], ["Cl", "4j", 0.5, 0, 0.1659], ["F", "2d", 0.5, 0, 0.5]], "relaxed_in": "r²SCAN+rVV10", "starting_structure": "a calculated one from the Alexandria database"}, "ground_state": {"method": "r²SCAN+rVV10", "program": "our DFT code", "energy_above_hull_meV_per_atom": 67, "magnetic_order": "none"}, "notes_on_the_results": {"notes": ["The remaining notes are on the crystal's structure and ground state.", "The crystal's relaxation moved far from the starting structure."]}, "run_times": {"this_property": ["Our DFT code, r²SCAN+rVV10 single point with density of states (4 atoms, 7×7×7 k-mesh, 15×15×15 k-mesh for the density of states): 15 s on 16 vCPUs (Intel Xeon)."]}}